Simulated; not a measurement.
{"formula": "Tl3TcF7", "space_group": "Cm", "property": "refractive index and optical absorption", "method": {"name": "r²SCAN+rVV10 by independent particles, moved to HSE06's gap, without excitons, local fields, phonons or spin–orbit coupling", "program": "dft", "known_error": "We have no test on magnets, and in our tests on 54 other crystals with direct gaps over 1.2 eV, it missed the refractive index measured below the gap by 3% on average."}, "notes": ["In a magnet one shift for all transitions is crude, and those within an ion's own shell, which colour many such crystals, are missing. With Tl, spin–orbit coupling could lower the edge by anything from almost nothing to about 1.2 eV, and no value from this spectrum is corrected for that. If p, d or f levels of Tl form a band edge, spin–orbit coupling mixes them, which can brighten a weak or forbidden transition, though not one that parity forbids.", "Spin–orbit coupling, which is left out, may change the gap and this spectrum.", "The onsets share the error of HSE06's gap. In our one test on a magnet of a 4d or 5d metal HSE06's gap was about 2 eV wider than the measured one, and in 44 magnetic insulators of 3d metals it missed by 0.7 eV on average.", "The remaining notes are on the crystal's structure and ground state.", "Without a U, the gap in r²SCAN+rVV10 of a compound with moments on an open d shell can be several times too narrow.", "r²SCAN+rVV10 can choose the wrong magnetic order, or give one to a crystal that really has none."], "values": {"refractive_index_at_long_wavelengths": 1.81, "electronic_permittivity": 3.28, "refractive_index_at_589_nm": 1.85, "refractive_index_at_589_nm_by_polarisation": {"perpendicular to the bc plane": 1.81, "along b": 1.86, "along c": 1.89}, "birefringence_at_long_wavelengths": 0.07, "birefringence_at_589_nm": 0.081, "abbe_number": 27, "onset_of_direct_absorption_at_1_per_μm_eV": 3.93, "onset_above_band_gap_eV": 0.08, "onset_of_direct_absorption_at_10_per_μm_eV": 4.88, "direct_absorption_at_589_nm_per_μm": 0, "efficiency_of_an_ideal_solar_cell_0.5_μm_thick_by_direct_absorption_percent": 0.1}, "structure": {"cell": {"a": 8.418, "b": 8.11, "c": 6.884, "beta": 118.25}, "sites": [["Tl", "2a", 0, 0, 0], ["Tl", "4b", 0.0006, 0.2523, 0.5341], ["Tc", "2a", 0.5046, 0, 0.0552], ["F", "2a", 0.0357, 0, 0.36], ["F", "2a", 0.3638, 0, 0.214], ["F", "2a", 0.65, 0, 0.9067], ["F", "4b", 0.1523, 0.3271, 0.2563], ["F", "4b", 0.3507, 0.1706, 0.8594]], "relaxed_in": "r²SCAN+rVV10", "starting_structure": "a calculated one from the Alexandria database"}, "ground_state": {"method": "r²SCAN+rVV10", "program": "dft", "energy_above_hull_meV_per_atom": 35, "magnetic_order": "antiferromagnetic"}, "notes_on_the_results": {"notes": ["Every transition is moved up by 1.22 eV, which makes the least direct gap 3.90 eV, as in HSE06. The band gap in HSE06 is 3.85 eV, and without phonons nothing is absorbed between the two.", "The transition across r²SCAN+rVV10's least direct gap is weak: its Kane energy 2|p|²/m is 0.07 eV, as a mean over polarisations. The first transition at that point whose mean Kane energy is 1 eV or more lies 1.75 eV higher.", "The polarisations' onsets lie close together: their spread, from where one reaches 1 per μm to where all do, is 0.05 eV.", "Up to 11 eV, the mean ε₂, smoothed by 0.1 eV, has 5 peaks, of which the lowest in energy and the most prominent are 0.35 at 4.0 eV, 3.6 at 6.3 eV, 4.1 at 7.6 eV and 3.7 at 9.4 eV."]}, "run_times": {"this_property": ["HSE06 single point with band energies (22 atoms, 18 k-points, bands at 6 k-points, spin-polarised): 87 s on 16 vCPUs (Intel Xeon).", "r²SCAN+rVV10 single point with independent-particle optics (22 atoms, 96 k-points, 48-point k-mesh for the optics, 194 bands, k·p interpolation between the k-points, spin-polarised): 2.1 min on 16 vCPUs (Intel Xeon).", "r²SCAN+rVV10 single point with independent-particle optics (22 atoms, 96 k-points, 1 k-point for the optics, 49 empty bands, spin-polarised): 49 s on 16 vCPUs (Intel Xeon).", "Together these used 70 vCPU-minutes."]}}